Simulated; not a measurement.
{"formula": "Sc4ZnGa3", "space_group": "R-3m", "property": "optical response and colour of a metal", "method": {"name": "r²SCAN", "program": "dft", "known_error": "In our tests on 21 metals, its reflectance near 633 nm missed the measured one by 4 percentage points in the median, but by 19 to 28 in copper, TiN and AuAl₂, and in an earlier test by 38 in VN."}, "notes": ["The spectrum is that of independent particles, without local fields or spin–orbit coupling. The free electrons' damping isn't calculated, but taken as 0.1 eV. The transitions between bands are smeared by 0.1 eV, and their lifetimes, which would smooth peaks and dips, are left out.", "A reflectance is a flat surface's at normal incidence, and the colour is that of its mirror reflection in daylight. They and ε are means over polarisations. The film is free-standing and has that mean ε, and the sunlight is AM1.5G. The sphere is far smaller than the wavelength, and a value for a range is a mean over photon energy.", "The lowest plasmon is taken as the first energy at which ε₁ rises through zero with an ε₂ under 2, or under 5 if that zero is sharp. The strongest peak of energy loss can lie far higher. Over 8 eV ε₁ often grazes zero, so the plasmon can be many eV wide, and another zero could have counted. Its energy hasn't been tested against measurement."], "values": {"unscreened_plasma_energy_of_free_electrons_eV": 3.49, "least_unscreened_plasma_energy_over_polarisations_eV": 3.3, "polarisation_of_plasmon_and_onset": "none, as they are those of the mean ε", "lowest_plasmon_eV": 14.07, "interband_onset_eV": null, "reflectance_percent": {"450 nm": 53, "550 nm": 57, "633 nm": 58, "650 nm": 58}, "permittivity_at_633_nm": {"ε1": 1.3, "ε2": 27}, "interband_ε2": {"0.5 eV": 3.9, "0.75 eV": 8.8, "1 eV": 13, "1.25 eV": 28, "1.5 eV": 37, "2 eV": 27, "3 eV": 16, "5 eV": 8.0}, "colour_CIELAB": {"L*": 80, "a*": 0, "b*": 3, "C*": 3}, "sunlight_absorbed_by_an_opaque_piece_percent": 45, "daylight_through_a_10_nm_film_percent": 19, "width_of_hyperbolic_range_eV": 0.0, "absorption_of_a_small_sphere_in_water_um2_per_um3": {"400 to 700 nm": 13, "700 to 1350 nm": 3.0}, "mean_interband_ε2_from_800_to_2500_nm": 18}, "structure": {"cell": {"a": 4.714, "c": 23.124}, "sites": [["Sc", "6c", 0, 0, 0.1253], ["Sc", "6c", 0, 0, 0.3754], ["Zn", "3a", 0, 0, 0], ["Ga", "3b", 0, 0, 0.5], ["Ga", "6c", 0, 0, 0.2529]], "relaxed_in": "r²SCAN", "starting_structure": "a calculated one from the Alexandria database"}, "ground_state": {"method": "r²SCAN", "program": "dft", "energy_above_hull_meV_per_atom": 31, "magnetic_order": "none"}, "notes_on_the_results": {"notes": ["The free electrons' plasma energy is 3.49 eV (3.6 across c and 3.3 along c). The mean ε₁ first rises through zero at 0.63 eV, but with an ε₂ of 10 that is too damped to count as a plasmon. The lowest zero that is sharp, or has little loss, is the plasmon at 14.07 eV.", "Up to 8 eV, the mean ε₂ of the transitions between bands has local peaks of 37 at 1.5 eV and 13 at 5.8 eV. It is already over 1 at 0.3 eV, the lowest energy that is looked at, so no onset is given. A clear window, in which it stays under 1 just above the plasmon, is looked for only where the plasmon lies under 5 eV.", "The absorption of a small sphere of it in water has no strong, clear peak between 0.5 and 5 eV, but rises to 59 μm² per μm³ by 5 eV. The sphere's plasmon needs ε₁ near −3.5 and a small ε₂.", "From 5.51 eV to 5.74 eV, ε₁ is negative for one polarisation and positive for another. But to count as hyperbolic it has to be larger in size than ε₂ in both, and no such range is 0.05 eV wide. Within that stretch it comes nearest at 5.64 eV, where ε is 0.69 + 10i across c and −0.81 + 11i along c."]}, "run_times": {"this_property": ["r²SCAN single point with independent-particle optics (8 atoms, 500 k-points, 113 bands, k·p interpolation between the k-points): 62 s on 4 vCPUs (AMD EPYC)."]}}